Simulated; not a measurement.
{"formula": "SrCr6Ge6", "space_group": "Amm2", "property": "orbital make-up of the electronic states", "method": {"name": "r²SCAN, with Löwdin's projections of the states", "program": "our DFT code", "known_error": "In our tests on 61 crystals, our DFT code and VASP agreed within 0.05 eV on a centre and 1 point on a share nine times in ten, but another choice of orbitals often changes a share by 10 to 60% of itself, and typically moves a centre by 0.1 eV, or by 0.3 for an early metal's d and 0.7 for a metal's p."}, "notes": ["Our DFT code projects the states on free atoms' orbitals, made orthogonal by Löwdin's method, and our own script averages over energy, so counts and shares are approximate.", "A shell's centre is the mean energy of the middle 80% of its filled states, over all its element's atoms, and its marks are the means around their 10% and 90% points. Its count includes its share of the bonds, so a formally empty shell has one too.", "Energies are from the Fermi level, and states are counted down to −17 eV. A shell may have gaps between its marks, so its centre is a mean and needn't be a level. Weight in a distant band can pull a mark far out, and the centre too.", "Densities of states are of both spins, and are converged to about 5%, except beside narrow peaks and in dips. Those at the Fermi level are averaged over about 0.1 eV, so beside a steep edge they take in its tail.", "The rest of the states lies in shells that aren't named, such as most elements' outer s, or in no orbital, as between the atoms. Most metals' empty p shells aren't projected on, so their neighbours' counts and shares take in part of that weight.", "The empty d shell of Sr is projected on for the shares, and not for the counts.", "The d shell of Sr is wide enough to take in part of the neighbours' states, so its weight at the Fermi level can be too high.", "The remaining notes are on the crystal's structure and ground state.", "r²SCAN puts the magnetic metals Cr, Fe and Co too low in energy beside many of their compounds, so one that has been made can seem unstable, most of all where that element is among its competing phases.", "r²SCAN can give a metal moments that are too large, or that the real one lacks, and can choose the wrong order.", "r²SCAN's large moments on Cr made several metals' volumes over 5% too large in our tests."], "caution": "The crystal's structure or ground state is in some doubt; see the notes after the results.", "values": {"filled_shells": {"Cr 3d": {"electrons_per_atom": 5.0, "centre_eV": -2.25, "lower_mark_eV": -4.4, "upper_mark_eV": -0.8}, "Ge 4s": {"electrons_per_atom": 1.5, "centre_eV": -8.8, "lower_mark_eV": -10.8, "upper_mark_eV": -4.6}, "Ge 4p": {"electrons_per_atom": 3.0, "centre_eV": -3.15, "lower_mark_eV": -6.4, "upper_mark_eV": -1.0}}, "states_at_the_fermi_level_per_eV_per_atom": 0.31, "mean_states_per_eV_per_atom_in_ranges_from_the_fermi_level": {"−1.5 to 0 eV": 0.55, "−0.3 to 0 eV": 0.27, "0 to 0.3 eV": 0.24, "0 to 1.5 eV": 0.6}, "shares_at_the_fermi_level_percent": {"Cr 3d": 62, "Ge 4p": 26, "Sr 4d": 4, "Ge 4s": 4, "the rest": 4}, "states_at_the_fermi_level_per_eV_per_atom_of_its_element": {"Sr 4d": 0.16, "Cr 3d": 0.41, "Ge 4s": 0.025, "Ge 4p": 0.18}}, "structure": {"cell": {"a": 8.341, "b": 9.605, "c": 5.396}, "sites": [["Sr", "2a", 0, 0, 0], ["Cr", "4c", 0.2567, 0, 0.4819], ["Cr", "8f", 0.253, 0.2437, 0.2618], ["Ge", "4c", 0.351, 0, 0.982], ["Ge", "4d", 0, 0.1653, 0.5054], ["Ge", "4e", 0.5, 0.169, 0.5153]], "relaxed_in": "r²SCAN", "starting_structure": "a guess, made by putting other elements into a structure that a learned potential had relaxed, and scaling its cell"}, "ground_state": {"method": "r²SCAN", "program": "our DFT code", "energy_above_hull_meV_per_atom": 40, "magnetic_order": "antiferromagnetic"}, "notes_on_the_results": {"notes": ["Within 1.5 eV of the Fermi level the density of states, per eV and atom and averaged over about 0.1 eV, is highest (1.00) at the lower end of that range. Within 1.5 eV of the Fermi level it is lowest (0.21) at +0.20 eV.", "The remaining notes are on the crystal's structure and ground state.", "The crystal's relaxation began in space group P6/mmm with 13 atoms in the primitive cell, and didn't keep that symmetry.", "A non-collinear magnetic order, of which none was calculated, is likely to be lower."]}, "run_times": {"this_property": ["Our DFT code, r²SCAN single point with density of states, 2 runs (26 atoms, 140 k-points, 672-point k-mesh for the density of states, spin-polarised): 4.4 to 6.8 min each on 16 vCPUs.", "Of these, the runs added for the analysis of the shells (methods run: r²SCAN) used 70 vCPU-minutes.", "Of these, the runs added for the analysis of the Fermi level (methods run: r²SCAN) used 1.8 vCPU-hours.", "A calculation may also rest on runs that weren't added for it."]}}